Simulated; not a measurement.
{"formula": "LaWO4Cl", "space_group": "Pnma", "property": "band gap under pressure", "method": {"name": "r²SCAN, from cells of slightly less and more volume with the shape and atoms relaxed, at 0 K", "program": "dft", "known_error": "In our tests of r²SCAN on nine mostly stiff crystals without moments, the gap's dE/d ln V was on average 1.0 eV from the measured one and its dE/dP 7 meV per GPa, though a soft crystal's error per GPa can be many times that."}, "notes": ["The slopes leave out spin–orbit coupling, which can change them.", "The remaining notes are on the crystal's structure and ground state.", "A real form can lie above another if it is made at high pressure or temperature. DFT can also misrank two forms, as r²SCAN puts rutile above anatase, and hcp Co above bcc.", "In a wide-gap oxide of Ti, V, Nb, Ta, Mo or W, the gap in r²SCAN is typically 0 to 15% below the measured edge of absorption, by our tests."], "caution": "Some of these results are doubtful; see the notes after them.", "values": {"gap_slope_with_pressure_meV_per_GPa": null, "gap_slope_with_log_volume_eV": null, "least_direct_gap_slope_with_log_volume_eV": -4.2, "hydrostatic_bulk_modulus_GPa": 74.5}, "structure": {"cell": {"a": 19.218, "b": 5.809, "c": 4.014}, "sites": [["La", "4c", 0.1025, 0.25, 0.2472], ["W", "4c", 0.3193, 0.25, 0.1816], ["O", "4c", 0.2285, 0.25, 0.257], ["O", "4c", 0.3233, 0.25, 0.7399], ["O", "8d", 0.1341, 0.0176, 0.7516], ["Cl", "4c", 0.4845, 0.25, 0.7523]], "relaxed_in": "r²SCAN", "starting_structure": "a calculated one from the Materials Project"}, "ground_state": {"method": "r²SCAN", "program": "dft", "energy_above_hull_meV_per_atom": 11, "band_gap_eV": 3.85, "band_gap_with_spin_orbit_eV": 3.81, "magnetic_order": "none"}, "notes_on_the_results": {"notes": ["With 2% less and more volume (steps of 0.02 in ln V), and the shape and atoms relaxed, the pressure changes by +1.58 and −1.40 GPa, which is a bulk modulus of 74.5 GPa. Each 1% of volume changes a by 0.36%, b by 0.51% and c by 0.13%.", "The r²SCAN gap changes by −18 meV when squeezed and by −87 meV when stretched. Those make no single slope, as the top of the valence bands moves to another k-point when squeezed. The squeezed side alone gives a dE/d ln V of 0.92 eV and the stretched side −4.34, and neither counts as a result.", "The least direct gap changes by +81 meV when squeezed and by −87 meV when stretched, so its dE/d ln V is −4.20 eV and its dE/dP is 56.4 meV per GPa.", "The remaining notes are on the crystal's structure and ground state.", "The crystal lies 11 meV per atom above another structure of this formula, one built by analogy with a form of LaMoO₄Cl, in space group P2_1/c."]}, "run_times": {"this_property": ["r²SCAN relaxation in a fixed cell, 6 runs (28 atoms, 80 k-points): from 25 s (3 steps) to 48 s (6 steps) on 16 vCPUs (AMD EPYC), summing to 3.6 min.", "r²SCAN single point with band energies, 3 runs (28 atoms, 20 k-points): from 9 s (bands at 32 k-points) to 13 s (bands at 33 k-points) on 16 vCPUs (AMD EPYC), summing to 34 s.", "Together these used 67 vCPU-minutes."]}}